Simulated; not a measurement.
{"formula": "PtAu2", "space_group": "P-3m1", "property": "plasma frequency and Fermi velocity", "method": {"name": "r²SCAN", "program": "The DFT code and BoltzTraP2 26.3.1", "known_error": "In our tests on 28 metals, its plasma frequencies missed the measured ones by 13% in the median and were mostly too high, most of all in the magnets Fe and FeSn, at 1.7 and 2.6 times the measured."}, "notes": ["BoltzTraP2 interpolated the bands from 449 irreducible k-points. The sums over the Fermi surface are at 300 K, without spin–orbit coupling. The plasma frequency is Drude's, unscreened. All electrons are taken to have one mean free path λ, which isn't calculated. Correlations that make electrons heavier are left out."], "structure": {"cell": {"a": 2.855, "c": 7.082}, "sites": [["Pt", "1a", 0, 0, 0], ["Au", "2d", "1/3", "2/3", 0.3303]], "relaxed_in": "r²SCAN", "starting_structure": "a calculated one from the Alexandria database"}, "values": {"plasma_frequency_eV": 7.06, "rms_fermi_velocity_1e5_m_per_s": 8.87, "resistivity_times_mean_free_path_1e-16_ohm_m2": 9.04, "lowest_plasma_frequency_eV": 6.68, "highest_plasma_frequency_eV": 7.25, "resistivity_times_mean_free_path_along_best_axis_1e-16_ohm_m2": 8.16, "resistivity_times_mean_free_path_along_worst_axis_1e-16_ohm_m2": 11.5}, "ground_state": {"method": "r²SCAN", "program": "dft", "energy_above_hull_meV_per_atom": 12, "magnetic_order": "none"}, "notes_on_the_results": {"notes": ["The plasma frequency is 7.25 eV in the ab plane and 6.68 along c, with a root mean square of 7.06. On their own k-mesh, these sums have 0.40 states per eV and atom at the Fermi level.", "The resistivity times λ is 8.16 × 10⁻¹⁶ Ω m² in the ab plane and 11.5 along c, with a harmonic mean of 9.04."]}, "run_times": {"this_property": ["r²SCAN single point with band energies, 3 runs (3 atoms, 1,125 k-points): from 10 s (bands at 183 k-points) to 17 s (bands at 320 k-points) on 4 vCPUs (AMD EPYC), summing to 40 s.", "BoltzTraP2, band interpolation and Boltzmann transport, 2 runs (3 atoms, 4 bands): 12 s (183 irreducible k-points) and 12 s (449 irreducible k-points) on 4 vCPUs (AMD EPYC).", "Together these used 4.3 vCPU-minutes."]}}